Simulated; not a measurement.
{"formula": "Sc2SeS2", "space_group": "Immm", "property": "point defect", "of": {"defect": "S on Se's site"}, "method": {"name": "DD-RSH-CAM supercell at one k-point, with the atoms held where r²SCAN left them after a search in PBEsol, and corrected for its size", "program": "VASP 6.6.1, with our DFT code for the band gap and the permittivities, and pydefect 0.10.1 for the correction", "known_error": "This sort of defect wasn't checked systematically, but donors' levels deeper than 0.1 eV were 0.4 eV from measured ones on average, and anion vacancies' 0.2 eV."}, "notes": ["Charges from +2 to −2 were calculated, in a supercell of 50 atoms whose images lie 10.9 Å apart. There, at one mean-value k-point, away from Γ, VASP relaxed 16 defect structures with PBEsol, and then, with r²SCAN, the best at each charge that the defect held. A relaxation stops, often at its first step in the second functional, once it is predicted to gain under 4 meV more in the first or 8 meV in the second, and that gain is counted. One that runs out of steps may have up to 50 meV left. The size correction (after Kumagai and Oba) uses a static permittivity of 15 to 22 by axis.", "An electron that might trap itself beside it wasn't sought. Only the nearest neighbours are listed, so longer bonds may be left out.", "The remaining notes are on the crystal's structure and ground state.", "The gap in r²SCAN is typically 20 to 30% too narrow, by our tests."], "structure": {"cell": {"a": 3.765, "b": 5.112, "c": 11.86}, "sites": [["Sc", "4i", 0, 0, 0.1631], ["Se", "2b", 0, 0.5, 0.5], ["S", "4j", 0.5, 0, 0.3098]], "relaxed_in": "r²SCAN", "starting_structure": "a calculated one, made by putting other elements into a structure from the Materials Project or the Crystallography Open Database and relaxing it with the learned potential PET-OMat"}, "values": {"host_band_gap_eV": 2.45, "stable_charges": [0], "transition_levels": []}, "ground_state": {"method": "r²SCAN", "program": "our DFT code", "energy_above_hull_meV_per_atom": 13, "magnetic_order": "none"}, "notes_on_the_results": {"notes": ["VASP then ran DD-RSH-CAM on three of the defect's structures and on the perfect cell, with the atoms held. Those are the states that were stable in r²SCAN or might become so, and the hybrid hasn't tested any other charge. The valence-band top is the perfect cell's highest level, moved by r²SCAN's step from its k-point to the true top, and the gap of 2.5 eV is DD-RSH-CAM's by our DFT code. DD-RSH-CAM's share of exact exchange falls from 100% at short range to 13% at long range, which is the inverse of the crystal's electronic permittivity, and is half way between at 0.4 Å.", "The defect is neutral at every Fermi level, with no level found in the gap. No positive state was found to be stable in the gap (though the crossing (+2/0) lies only 0.05 eV inside the valence band). No negative state was found to be stable in the gap (though the crossing (0/−1) lies only 0.26 eV inside the conduction band).", "Counting from the valence-band top, the study from r²SCAN's energies, in HSE06's gap of 2.1 eV, has no level in the gap.", "At a charge of 0, it has 4 Sc at 2.63 Å, where Se had 4 Sc at 2.70 Å."]}, "run_times": {"this_property": ["Our DFT code, r²SCAN DFPT permittivity and Born charges with their ground state (5 atoms, 144 k-points, further k-points of its own for the field's response): 41 s on 4 vCPUs (AMD EPYC).", "Our DFT code, RPA@r²SCAN dielectric matrix at one q-point with its ground state (5 atoms, 9 k-points, 1,025 empty bands, 150 eV screening cutoff): 12 s on 16 vCPUs (AMD EPYC).", "Our DFT code, DD-RSH-CAM single point (5 atoms, 72 k-points): 23 s on 16 vCPUs (AMD EPYC).", "Our DFT code, DD-RSH-CAM's screened stand-in single point with band energies (5 atoms, 72 k-points, bands at 3 k-points): 28 s on 16 vCPUs (AMD EPYC).", "Our DFT code, r²SCAN single point (5 atoms, 72 k-points): 5 s on 4 vCPUs (AMD EPYC).", "Our DFT code, HSE06 single point with band energies (5 atoms, 72 k-points, bands at 3 k-points): 80 s on 16 vCPUs (AMD EPYC).", "Our DFT code, r²SCAN single point with band energies (5 atoms, 243 k-points, bands at 4 k-points): 9 s on 4 vCPUs (AMD EPYC).", "Our DFT code, r²SCAN DFPT Γ-point phonons, permittivity and Born charges with their ground state (5 atoms, 144 k-points, further k-points of its own for the field's response): 17 s on 16 vCPUs (AMD EPYC).", "pydefect, finite-size charge corrections, 22 runs: 2 to 4 s each on 4 vCPUs, summing to 59 s.", "Its runs, timed or not, include those on the perfect crystal, and the semilocal search for the defect's structures."]}}